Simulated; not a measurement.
{"formula": "Hg3Te2Se", "space_group": "Imm2", "property": "optical response and colour of a metal", "method": {"name": "r²SCAN+rVV10", "program": "dft", "known_error": "In our tests on 21 metals, its reflectance near 633 nm missed the measured one by 4 percentage points in the median, but by 19 to 28 in copper, TiN and AuAl₂, and in an earlier test by 38 in VN."}, "notes": ["The spectrum is that of independent particles, without local fields or spin–orbit coupling. The free electrons' damping isn't calculated, but taken as 0.1 eV. The transitions between bands are smeared by 0.1 eV, and their lifetimes, which would smooth peaks and dips, are left out.", "A reflectance is a flat surface's at normal incidence, and the colour is that of its mirror reflection in daylight. They and ε are means over polarisations. The film is free-standing and has that mean ε, and the sunlight is AM1.5G. The sphere is far smaller than the wavelength, and a value for a range is a mean over photon energy."], "caution": "Some of these results are doubtful; see the notes after them.", "structure": {"cell": {"a": 4.53, "b": 13.592, "c": 6.381}, "sites": [["Hg", "2a", 0, 0, 0], ["Hg", "4d", 0, 0.3414, 0.0251], ["Te", "4d", 0, 0.166, 0.2644], ["Se", "2b", 0, 0.5, 0.2698]], "relaxed_in": "r²SCAN+rVV10", "starting_structure": "a calculated one from the Alexandria database"}, "values": {"unscreened_plasma_energy_of_free_electrons_eV": null, "polarisation_of_plasmon_and_onset": "none, as they are those of the mean ε", "lowest_plasmon_eV": null, "interband_onset_eV": null, "reflectance_percent": {"450 nm": 32, "550 nm": 38, "633 nm": 40, "650 nm": 39}, "permittivity_at_633_nm": {"ε1": 12, "ε2": 11}, "interband_ε2": {"0.5 eV": 4.5, "0.75 eV": 4.4, "1 eV": 4.5, "1.25 eV": 4.9, "1.5 eV": 5.9, "2 eV": 12, "3 eV": 7.2, "5 eV": 7.3}, "colour_CIELAB": {"L*": 68, "a*": 1, "b*": 7, "C*": 7}, "sunlight_absorbed_by_an_opaque_piece_percent": 65, "daylight_through_a_10_nm_film_percent": 38, "width_of_hyperbolic_range_eV": 0.0, "absorption_of_a_small_sphere_in_water_um2_per_um3": {"400 to 700 nm": 13, "700 to 1350 nm": 2.8}, "mean_interband_ε2_from_800_to_2500_nm": 4.8}, "ground_state": {"method": "r²SCAN+rVV10", "program": "dft", "energy_above_hull_meV_per_atom": 14, "magnetic_order": "none"}, "notes_on_the_results": {"notes": ["In this method it is a semimetal, whose few free carriers depend on how the Fermi level is smeared. Their plasma energy comes out about 0.2 eV (0.2 along a, 0.1 along b and 0.2 along c), which is too rough to count as a value, and the plasmon gets none either.", "Up to 8 eV, the mean ε₂ of the transitions between bands has local peaks of 12 at 2.1 eV, 12 at 4.6 eV and 8.8 at 6.3 eV. It is already over 1 at 0.3 eV, the lowest energy that is looked at, so no onset is given.", "The absorption of a small sphere of it in water has no strong, clear peak between 0.5 and 5 eV, but rises to 59 μm² per μm³ by 5 eV. The sphere's plasmon needs ε₁ near −3.5 and a small ε₂.", "From 4.80 eV to 4.97 eV, ε₁ is negative for one polarisation and positive for another, and that is the widest of several such stretches. But to count as hyperbolic it has to be larger in size than ε₂ in both, and no such range is 0.05 eV wide. Within that stretch it comes nearest at 4.92 eV, where ε is −0.17 + 7.7i along a, −0.04 + 8.0i along b and 0.41 + 8.5i along c.", "The remaining notes are on the crystal's structure and ground state.", "The ground state's bands, in r²SCAN+rVV10, touch or overlap only slightly, and that functional can close a real gap."]}, "run_times": {"this_property": ["r²SCAN+rVV10 single point with independent-particle optics (6 atoms, 320 k-points, 53 empty bands): 30 min on 4 vCPUs (AMD EPYC)."]}}